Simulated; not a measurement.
{"formula": "TmNiGa", "space_group": "Pnma", "property": "Bader charges", "method": {"name": "r²SCAN, with Bader's analysis of the density", "program": "our DFT code", "known_error": "In our tests on ten compounds of lanthanides with 4f in the core, our DFT code's charge on the lanthanide was 0.03 to 0.08 e higher than VASP's, and no other element's differed by more."}, "notes": ["A Bader charge is not an oxidation state: in a salt it's usually smaller, and in an alloy it also counts how the atoms share the space.", "Our own script averages the atoms' charges, and gives any maximum of the density on a bond between two like atoms of a non-metal or metalloid to those atoms.", "Electrons between the atoms, as in an electride, count as an atom's unless the density has a maximum there.", "The remaining notes are on the crystal's structure and ground state.", "Tm is calculated as trivalent, with its 4f electrons held in the core, so their moment and levels are left out. Its PAW file is pslibrary's, regenerated with an added f projector that was set by agreement with VASP."], "caution": "The crystal's structure or ground state is in some doubt; see the notes after the results.", "structure": {"cell": {"a": 6.721, "b": 4.226, "c": 7.197}, "sites": [["Tm", "4c", 0.0169, 0.25, 0.1968], ["Ni", "4c", 0.2901, 0.25, 0.9059], ["Ga", "4c", 0.178, 0.25, 0.5783]], "relaxed_in": "r²SCAN", "starting_structure": "a calculated one from the Materials Project"}, "values": {"mean_charges_e": {"Tm": 1.53, "Ni": -1.0, "Ga": -0.53}, "mean_basin_volumes_Å3": {"Tm": 15.3, "Ni": 17.7, "Ga": 18.1}}, "ground_state": {"method": "r²SCAN", "program": "our DFT code", "energy_above_hull_meV_per_atom": 0, "magnetic_order_without_4f_moments": "none"}, "notes_on_the_results": {"notes": ["The remaining notes are on the crystal's structure and ground state.", "Learned potentials relaxed some other structures of this formula and put them higher, and DFT didn't calculate them, so one may still be lower."]}, "run_times": {"this_property": ["Our DFT code, r²SCAN single point with Bader charges (12 atoms, 450 k-points): 18 s on 16 vCPUs (AMD EPYC)."]}}